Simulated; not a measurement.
{"formula": "Ca3BiO6", "space_group": "R-3", "property": "plasma frequency and Fermi velocity", "method": {"name": "r²SCAN", "program": "The DFT code and BoltzTraP2 26.3.1", "known_error": "In our tests on 28 metals, its plasma frequencies missed the measured ones by 13% in the median and were mostly too high, most of all in the magnets Fe and FeSn, at 1.7 and 2.6 times the measured."}, "notes": ["BoltzTraP2 interpolated the bands from 342 irreducible k-points. The sums over the Fermi surface are at 300 K, without spin–orbit coupling. The plasma frequency is Drude's, unscreened. All electrons are taken to have one mean free path λ, which isn't calculated. Correlations that make electrons heavier are left out.", "These are the figures of the magnetic order that is given, and can change much with that order.", "The remaining notes are on the crystal's structure and ground state.", "Without a U, r²SCAN can turn an insulating oxide or halide with moments into a metal.", "r²SCAN can give a metal moments that are too large, or that the real one lacks, and can choose the wrong order."], "structure": {"cell": {"a": 9.63, "c": 11.329}, "sites": [["Ca", "18f", 0.0385, 0.2675, 0.2084], ["Bi", "3a", 0, 0, 0], ["Bi", "3b", 0, 0, 0.5], ["O", "18f", 0.0268, 0.1816, 0.8844], ["O", "18f", 0.0286, 0.2007, 0.4046]], "relaxed_in": "r²SCAN", "starting_structure": "a calculated one from the Alexandria database"}, "values": {"plasma_frequency_eV": 1.0, "rms_fermi_velocity_1e5_m_per_s": 0.91, "resistivity_times_mean_free_path_1e-16_ohm_m2": 46.8, "lowest_plasma_frequency_eV": 0.95, "highest_plasma_frequency_eV": 1.02, "resistivity_times_mean_free_path_along_best_axis_1e-16_ohm_m2": 45.3, "resistivity_times_mean_free_path_along_worst_axis_1e-16_ohm_m2": 50.1, "spin_polarisation_of_current_percent": -100}, "ground_state": {"method": "r²SCAN", "program": "dft", "energy_above_hull_meV_per_atom": 86, "magnetic_order": "ferromagnetic"}, "notes_on_the_results": {"notes": ["The plasma frequency is 1.02 eV in the ab plane and 0.95 along c, with a root mean square of 1.00.", "The resistivity times λ is 45.3 × 10⁻¹⁶ Ω m² in the ab plane and 50.1 along c, with a harmonic mean of 46.8.", "The mean plasma frequency is 0.00 eV for the majority spin and 1.00 eV for the minority spin, which add in squares. In these sums the two spins have 0.00 and 0.70 states per eV and atom. With one relaxation time, the current's spin polarisation is 100%, in favour of the minority spin."]}, "run_times": {"this_property": ["r²SCAN single point with band energies, 5 runs (20 atoms, 275 k-points, spin-polarised): from 23 s (bands at 46 k-points) to 66 s (bands at 342 k-points) on 16 vCPUs (AMD EPYC), summing to 4.1 min.", "BoltzTraP2, band interpolation and Boltzmann transport, 3 runs (20 atoms, 18 bands): from 5 s (46 irreducible k-points) to 6 s (342 irreducible k-points) on 4 vCPUs (AMD EPYC), summing to 16 s.", "Together these used 67 vCPU-minutes."]}}